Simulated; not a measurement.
{"formula": "Rb2KAuO2", "space_group": "Pnnm", "property": "refractive index and optical absorption", "method": {"name": "r²SCAN+rVV10 by independent particles, moved to HSE06's gap, without excitons, local fields, phonons or spin–orbit coupling", "program": "dft", "known_error": "In our tests on 54 crystals with direct gaps over 1.2 eV, it missed the refractive index measured below the gap by 3% on average, while Abbe numbers were about a quarter too high, and absorption near the edge was often only half the measured."}, "notes": ["If p, d or f levels of Au form a band edge, spin–orbit coupling mixes them, which can brighten a weak or forbidden transition, though not one that parity forbids, and can shrink the spread between polarisations.", "The onsets share the error of HSE06's gap. In our tests on 150 semiconductors to which it gave 1 to 4 eV, HSE06 missed the measured gap by 0.3 eV on average, and was up to about 1 eV too narrow in ionic ones.", "Coordinates of k are in the reciprocal axes of the conventional cell.", "The remaining notes are on the crystal's structure and ground state.", "In our tests on compounds of Rh, Ir, Pd, Pt or Au with oxygen or a halogen, the gap in r²SCAN+rVV10 was typically 30 to 50% narrower than HSE06's, which may itself be too wide.", "With spin–orbit coupling a gap in r²SCAN+rVV10 is usually too narrow, so it needn't be nearer the real one than the gap without."], "caution": "Some of these results are doubtful; see the notes after them.", "structure": {"cell": {"a": 6.027, "b": 10.958, "c": 4.225}, "sites": [["Rb", "4g", 0.3731, 0.2472, 0], ["K", "2a", 0, 0, 0], ["Au", "2c", 0, 0.5, 0], ["O", "4g", 0.2671, 0.6097, 0]], "relaxed_in": "r²SCAN+rVV10", "starting_structure": "a calculated one, made by putting other elements into a structure from the Materials Project or the Crystallography Open Database and relaxing it with the learned potential PET-OMat"}, "values": {"refractive_index_at_long_wavelengths": 1.86, "electronic_permittivity": 3.45, "refractive_index_at_589_nm": 1.92, "refractive_index_at_589_nm_by_polarisation": {"along a": 1.95, "along b": 1.94, "along c": 1.87}, "birefringence_at_long_wavelengths": 0.064, "birefringence_at_589_nm": 0.076, "abbe_number": 17, "onset_of_direct_absorption_at_1_per_μm_eV": 3.34, "onset_above_band_gap_eV": 0.18, "onset_of_direct_absorption_at_10_per_μm_eV": 3.7, "direct_absorption_at_589_nm_per_μm": 0, "efficiency_of_an_ideal_solar_cell_0.5_μm_thick_by_direct_absorption_percent": 1.9}, "ground_state": {"method": "r²SCAN+rVV10", "program": "dft", "energy_above_hull_meV_per_atom": 36, "magnetic_order": "none"}, "notes_on_the_results": {"notes": ["Every transition is moved up by 0.99 eV, which makes the least direct gap 3.25 eV, as in HSE06. The band gap in HSE06 is 3.15 eV, and without phonons nothing is absorbed between the two.", "The transition across r²SCAN+rVV10's least direct gap, at a point near k = (0.15, 0, 0), is forbidden or nearly so: its Kane energy 2|p|²/m is under 0.01 eV. The first transition at that point whose mean Kane energy is 1 eV or more lies 2.07 eV higher.", "Some polarisation reaches 1 per μm at 3.33 eV, and at 3.48 eV all of them do, a spread of 0.15 eV. By axis, it is first reached at 3.33 eV along a, 3.33 eV along b and 3.48 eV along c.", "Up to 10 eV, the mean ε₂, smoothed by 0.1 eV, has peaks of 1.1 at 3.8 eV, 4.3 at 5.5 eV, 3.4 at 6.3 eV and 3.8 at 7.5 eV.", "Sunlight (AM1.5G) offers 1.2 mA/cm² above the band gap of 3.15 eV, of which a film 500 nm thick on a mirror, with no reflection at its front, absorbs 0.7 by direct transitions. With only the radiative loss of a perfect absorber with that gap, a film's efficiency would be 1.9%.", "Spin–orbit coupling, which is left out, narrows the least direct gap by 0.10 eV, and may move the onsets by as much."]}, "run_times": {"this_property": ["HSE06 single point with band energies (12 atoms, 54 k-points, bands at 12 k-points): 24 s on 16 vCPUs (Intel Xeon).", "r²SCAN+rVV10 single point with independent-particle optics (12 atoms, 60 k-points, 30-point k-mesh for the optics, 110 bands, k·p interpolation between the k-points): 90 s on 4 vCPUs (Intel Xeon).", "r²SCAN+rVV10 single point with independent-particle optics (12 atoms, 60 k-points, 1 k-point for the optics, 21 empty bands): 47 s on 4 vCPUs (Intel Xeon).", "Together these used 16 vCPU-minutes."]}}